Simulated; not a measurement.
{"formula": "CeIn3", "space_group": "Pm-3m", "property": "relaxed structure and ground state", "method": {"name": "vdW-DF3-opt2", "program": "VASP 6.6.1", "in_general": "The crystal is relaxed with density functional theory in VASP, a plane-wave PAW code, using vdW-DF3-opt2, a nonlocal van der Waals functional, with spin. DFT starts from a learned potential's guess (PET-MAD or PET-OMat) where that lies near the starting structure, and from the starting structure too where the guess goes far. A few collinear magnetic orders are tried wherever a moment survives, and the relaxation keeps the starting symmetry unless such an order lowers it. All this is at 0 K, for perfectly ordered crystals, without zero-point energy, spin–orbit coupling or a Hubbard U. VASP gives the energies, forces and stresses, and our own optimiser moves the atoms and the cell, with the stress corrected for the finite cutoff.", "caveats": ["A partly filled f shell can have several states, which VASP didn't search, so this one may not be the lowest. We haven't tested this functional against measurements on such crystals."]}, "notes": ["Ce's 4f electrons are in the valence. Functionals often place such levels poorly, and we haven't tested vdW-DF3-opt2 on them.", "A partly filled f shell can have several states, which VASP didn't search, so this one may not be the lowest. We haven't tested this functional against measurements on such crystals."], "structure": {"cell": {"a": 4.668}, "sites": [["Ce", "1a", 0, 0, 0], ["In", "3c", 0, 0.5, 0.5]], "relaxed_in": "vdW-DF3-opt2", "starting_structure": "a measured one from the Crystallography Open Database", "before_relaxation": {"space_group": "Pm-3m", "cell": {"a": 4.691}, "sites": [["Ce", "1a", 0, 0, 0], ["In", "3c", 0, 0.5, 0.5]]}}, "values": {"volume_Å3_per_atom": 25.44, "density_g_per_cm3": 7.91, "formation_energy_eV_per_atom": -0.424, "band_gap_eV": 0.0, "magnetic_order": "antiferromagnetic", "net_spin_moment_μB_per_formula_unit": 0.0, "largest_atomic_spin_moment_μB": 0.8}, "measured": ["Measured at an unlisted temperature: a = 4.691 Å (Moshopoulou et al., Acta Crystallographica B, 2006; COD 2100455). The relaxed volume is 1.5% smaller."], "notes_on_the_results": {"notes": ["Relaxed CeIn₃: space group Pm-3m, 4 atoms in the primitive cell, 25.44 Å³ per atom, 7.91 g/cm³", "Neighbours: Ce has 12 In at 3.30 Å [cuboctahedron]. In has 4 Ce at 3.30 Å and 8 In at 3.30 Å [cuboctahedron].", "Formation energy: −0.424 eV per atom, from fcc Ce (space group Fm-3m) and tetragonal In (space group I4/mmm).", "Magnetism: antiferromagnetic, with no net moment. Spins are opposed in 1/3 of the Ce–Ce pairs at 4.67 Å and in 2/3 at 6.60 Å. The spins form alternating (100) layers, 4.7 Å apart. The moments within atomic spheres, whose radii are about 0.4 of each atom's shortest bond and so grow with it, are Ce ±0.80 μB.", "This is the lowest state found from six collinear starts. On the structure relaxed from parallel spins, rougher runs with fewer k-points give the states these energies in meV per Ce, by the share of Ce–Ce pairs that are opposed: parallel, 0; this order (1/3 at 4.67 Å), +1.8; 2/3 at 4.67 Å, +5.1; 5/6 at 4.67 Å, +11.4; all at 4.67 Å, +14.7. With the full k-points, and relaxed only where that promised a gain, this state lies 13.1 meV per Ce below parallel spins. This order promised next to none, so its structure is the one to which the parallel start relaxed. The list leaves out the state without moments, which lies at +50.", "Band gap (vdW-DF3-opt2): none, so it is a metal. The density of states at the Fermi level, averaged over about 0.1 eV, is 1.51 per eV per atom."]}, "run_times": {"this_calculation": ["VASP, vdW-DF3-opt2 single point, 7 runs: from 23 s (4 atoms, 256 k-points, light settings) to 5.3 min (8 atoms, 512 k-points, spin-polarised) on 16 vCPUs, summing to 13 min.", "VASP, vdW-DF3-opt2 single point (16 atoms, 64 k-points, spin-polarised, light settings): 4.2 min on 32 vCPUs (AMD EPYC).", "The learned potential PET-OMat, finite-difference Hessian to precondition DFT's relaxation, 2 runs (4 atoms): 9 to 10 s each on 4 vCPUs (AMD EPYC).", "VASP, vdW-DF3-opt2 relaxation, 2 runs (4 atoms, spin-polarised): 1.7 min (256 k-points, 2 steps) and 4.6 min (1,024 k-points, 3 steps) on 16 vCPUs (AMD EPYC).", "VASP, vdW-DF3-opt2 single point with band energies (8 atoms, 512 k-points, bands at 65 k-points, spin-polarised): 9.8 min on 16 vCPUs (Intel Xeon).", "Together these used 9.9 vCPU-hours."]}}